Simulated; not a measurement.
{"formula": "C9H22ClNO6", "space_group": "P-1", "property": "effective masses", "method": {"name": "r²SCAN+rVV10 without spin–orbit coupling or phonons, as the bare bands' conductivity masses, averaged over each edge's carriers at 300 K", "program": "The DFT code and BoltzTraP2 26.3.1"}, "notes": ["A carrier's mass is the harmonic mean over directions.", "The distance to the next band is the least at one k-point, among the states within 0.1 eV of the edge.", "A density-of-states mass gives the effective density of states at 300 K, and can lie under the conductivity mass where a band isn't parabolic.", "Values are capped at 50 mₑ. A heavier mass is only rough, and the interpolation's noise can make it far too light.", "Coordinates of k are in the reciprocal axes of the conventional cell.", "The remaining notes are on the crystal's structure and ground state.", "In a crystal of molecules, the gap in r²SCAN+rVV10 was typically 35 to 45% narrower than by G₀W₀ in our tests."], "caution": "Some of these results are doubtful; see the notes after them.", "values": {"electron_mass_mₑ": 1.9, "electron_masses_by_direction_mₑ": {"at 12° from c": 1.2, "at 5° from [1−10]": 2.2, "at 18° from [110]": 4.1}, "electron_density_of_states_mass_mₑ": 2.5, "effective_density_of_conduction_states_at_300_K_per_cm3": 9.6e+19, "conduction_bottom_at": "Γ", "distance_to_the_next_conduction_band_eV": 0.2, "hole_mass_mₑ": 28, "hole_masses_by_direction_mₑ": {"at 4° from [01−1]": 12, "at 13° from a": "over 50", "at 13° from [111]": "over 50"}, "hole_density_of_states_mass_mₑ": 16, "effective_density_of_valence_states_at_300_K_per_cm3": 1.6e+21, "valence_top_at": "near k = (0.05, 0.15, 0.15)", "distance_to_the_next_valence_band_eV": 0.02}, "structure": {"cell": {"a": 6.833, "b": 8.126, "c": 10.988, "alpha": 91.97, "beta": 102.68, "gamma": 90.72}, "sites": [["C", "2i", 0.0392, 0.4973, 0.2413], ["C", "2i", 0.0791, 0.8605, 0.6271], ["C", "2i", 0.0983, 0.2128, 0.1472], ["C", "2i", 0.1069, 0.2466, 0.3819], ["C", "2i", 0.1143, 0.8092, 0.9278], ["C", "2i", 0.167, 0.6197, 0.3344], ["C", "2i", 0.1813, 0.4882, 0.7581], ["C", "2i", 0.2447, 0.2664, 0.0691], ["C", "2i", 0.3, 0.1539, 0.4308], ["H", "2i", 0.0553, 0.527, 0.1478], ["H", "2i", 0.0919, 0.8768, 0.5303], ["H", "2i", 0.1001, 0.3484, 0.4478], ["H", "2i", 0.117, 0.9215, 0.9864], ["H", "2i", 0.1131, 0.7435, 0.312], ["H", "2i", 0.1443, 0.0929, 0.184], ["H", "2i", 0.1538, 0.5971, 0.4296], ["H", "2i", 0.196, 0.0576, 0.7239], ["H", "2i", 0.2144, 0.798, 0.673], ["H", "2i", 0.219, 0.8311, 0.8678], ["H", "2i", 0.225, 0.367, 0.7952], ["H", "2i", 0.2161, 0.3907, 0.0359], ["H", "2i", 0.2272, 0.1824, -0.013], ["H", "2i", 0.2828, 0.3529, 0.2808], ["H", "2i", 0.2725, 0.5797, 0.8209], ["H", "2i", 0.3008, 0.7088, 0.0588], ["H", "2i", 0.2947, 0.1101, 0.5232], ["H", "2i", 0.3128, 0.0469, 0.3703], ["H", "2i", 0.3562, 0.5245, 0.6434], ["H", "2i", 0.4098, 0.6957, 0.2794], ["H", "2i", 0.4732, 0.152, 0.1619], ["H", "2i", 0.5064, 0.3127, 0.5186], ["O", "2i", 0.0604, 0.0158, 0.6871], ["O", "2i", 0.1732, 0.6737, 0.0046], ["O", "2i", 0.2152, 0.4976, 0.6349], ["O", "2i", 0.3748, 0.6077, 0.3309], ["O", "2i", 0.4432, 0.2668, 0.1423], ["O", "2i", 0.4707, 0.2575, 0.4359], ["N", "2i", 0.1293, 0.3275, 0.2625], ["Cl", "2i", 0.4991, 0.8893, 0.1876]], "relaxed_in": "r²SCAN+rVV10", "starting_structure": "a measured one from the Crystallography Open Database"}, "ground_state": {"method": "r²SCAN+rVV10", "program": "dft", "energy_above_hull_meV_per_atom": 185, "magnetic_order": "none"}, "notes_on_the_results": {"notes": ["The valence band comes within 0.02 eV of its top at Γ too.", "Holes, whose edge lies at a point near k = (0.05, 0.15, 0.15): 12.4 mₑ at 4° from [01−1], 65 at 13° from a and 96 at 13° from [111], with a harmonic mean of 28.1. Their band comes within 0.02 eV of that edge at Γ, where the gap counts as direct. Their density-of-states mass, with all bands and valleys, is 15.7 mₑ. At the edge's own wavevector, the next band lies 0.10 eV lower. Among the states within 0.1 eV of the edge, that vertical distance falls to about 0.02 eV."], "on_the_method": {"known_error": "We have no test on crystals of molecules or on bands as narrow as its holes', whose masses depend strongly on the functional, and whose real carriers often hop as small polarons."}}, "run_times": {"this_property": ["r²SCAN+rVV10 single point with band energies, 6 runs (78 atoms, 18 k-points): from 13 s (bands at 46 k-points) to 93 s (bands at 320 k-points) on 16 vCPUs, summing to 5.2 min.", "BoltzTraP2, band interpolation and Boltzmann transport (78 atoms, 11 bands, 570 irreducible k-points): 6 s on 4 vCPUs (AMD EPYC).", "Together these used 83 vCPU-minutes."]}}